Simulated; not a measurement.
{"formula": "SrCaAu", "space_group": "I4mm", "property": "plasma frequency and Fermi velocity", "method": {"name": "r²SCAN", "program": "The DFT code and BoltzTraP2 26.3.1", "known_error": "In our tests on 28 metals, its plasma frequencies missed the measured ones by 13% in the median and were mostly too high, most of all in the magnets Fe and FeSn, at 1.7 and 2.6 times the measured."}, "notes": ["BoltzTraP2 interpolated the bands from 210 irreducible k-points. The sums over the Fermi surface are at 300 K, without spin–orbit coupling. The plasma frequency is Drude's, unscreened. All electrons are taken to have one mean free path λ, which isn't calculated. Correlations that make electrons heavier are left out."], "values": {"plasma_frequency_eV": 4.57, "rms_fermi_velocity_1e5_m_per_s": 5.94, "resistivity_times_mean_free_path_1e-16_ohm_m2": 15.5, "lowest_plasma_frequency_eV": 4.48, "highest_plasma_frequency_eV": 4.62, "resistivity_times_mean_free_path_along_best_axis_1e-16_ohm_m2": 14.8, "resistivity_times_mean_free_path_along_worst_axis_1e-16_ohm_m2": 17.0}, "structure": {"cell": {"a": 3.774, "c": 13.693}, "sites": [["Sr", "2a", 0, 0, 0], ["Ca", "2a", 0, 0, 0.258], ["Au", "2a", 0, 0, 0.64]], "relaxed_in": "r²SCAN", "starting_structure": "a calculated one from the Alexandria database"}, "ground_state": {"method": "r²SCAN", "program": "dft", "energy_above_hull_meV_per_atom": 67, "magnetic_order": "none"}, "notes_on_the_results": {"notes": ["The plasma frequency is 4.62 eV in the ab plane and 4.48 along c, with a root mean square of 4.57. On their own k-mesh, these sums have 0.74 states per eV and atom at the Fermi level.", "The resistivity times λ is 14.8 × 10⁻¹⁶ Ω m² in the ab plane and 17.0 along c, with a harmonic mean of 15.5.", "The remaining notes are on the crystal's structure and ground state.", "The crystal lies 67 meV per atom above another structure of this formula, one from Alexandria in space group Pbca."]}, "run_times": {"this_property": ["r²SCAN single point with band energies, 3 runs (3 atoms, 512 k-points): from 20 s (bands at 87 k-points) to 41 s (bands at 320 k-points) on 4 vCPUs (Intel Xeon), summing to 92 s.", "BoltzTraP2, band interpolation and Boltzmann transport, 2 runs (3 atoms, 3 bands): 10 s (87 irreducible k-points) and 12 s (210 irreducible k-points) on 4 vCPUs (AMD EPYC).", "Together these used 7.6 vCPU-minutes."]}}